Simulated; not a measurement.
{"formula": "FeSi", "space_group": "P2_13", "property": "plasma frequency and Fermi velocity", "method": {"name": "r²SCAN", "program": "The DFT code and BoltzTraP2 26.3.1", "known_error": "In our tests on 28 metals, its plasma frequencies missed the measured ones by 13% in the median and were mostly too high, most of all in the magnets Fe and FeSn, at 1.7 and 2.6 times the measured."}, "notes": ["BoltzTraP2 interpolated the bands from 848 irreducible k-points. The sums over the Fermi surface are at 300 K, without spin–orbit coupling, averaged over magnetic domains. The plasma frequency is Drude's, unscreened. All electrons are taken to have one mean free path λ, which isn't calculated. Correlations that make electrons heavier are left out.", "These are the figures of the magnetic order that is given, and can change much with that order.", "The remaining notes are on the crystal's structure and ground state.", "r²SCAN can give a metal moments that are too large, or that the real one lacks, and can choose the wrong order."], "caution": "Some of these results are doubtful; see the notes after them.", "structure": {"cell": {"a": 4.445}, "sites": [["Fe", "4a", 0.1109, 0.1109, 0.1109], ["Si", "4a", 0.4052, 0.4052, 0.4052]], "relaxed_in": "r²SCAN", "starting_structure": "a calculated one from the Materials Project"}, "values": {"plasma_frequency_eV": 1.64, "rms_fermi_velocity_1e5_m_per_s": 1.9, "resistivity_times_mean_free_path_1e-16_ohm_m2": 35.2}, "measured": ["The measured band gap is 0.0571 eV, from 67 to 150 K, from the activation of resistivity, on a single crystal, taken here to be of the form with space group P2_13 (Fang et al., arXiv:1804.02036, 2018).", "The measured least direct gap is 0.073 eV, at 7 K, by spectroscopic ellipsometry, on a single crystal (Menzel et al., arXiv:0901.1014, 2009).", "A measured gap includes the effects of vibrations and of spin–orbit coupling, which usually narrow it, and an optical one is lower again by the exciton's binding. Where the gap is indirect, a value that isn't said to be direct or indirect may be the lowest direct gap."], "ground_state": {"method": "r²SCAN", "program": "dft", "energy_above_hull_meV_per_atom": 0, "magnetic_order": "antiferromagnetic", "kind_of_order_is_decided_in_this_method": false}, "notes_on_the_results": {"notes": ["A gap has been measured in this crystal, though the bands that are used here have none. So it may really be no metal, and the results hold only for the calculated state.", "The remaining notes are on the crystal's structure and ground state.", "The magnetic order is undecided, since the lowest states are too close to rank with confidence.", "In its magnetic order, a distortion strains the crystal by up to 1.5% and shifts atoms by up to 0.05 Å, which is averaged out in the structure that is given."]}, "run_times": {"this_property": ["r²SCAN single point with band energies, 6 runs (16 atoms, 512 k-points, spin-polarised): from 60 s (bands at 131 k-points) to 2.2 min (bands at 424 k-points) on 16 vCPUs (AMD EPYC), summing to 11 min.", "BoltzTraP2, band interpolation and Boltzmann transport, 3 runs (16 atoms, 16 bands): from 3 s (131 irreducible k-points) to 10 s (848 irreducible k-points) on 4 vCPUs, summing to 18 s.", "Together these used 2.8 vCPU-hours."]}}